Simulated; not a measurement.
{"material": "amorphous Mg₇₀Zn₂₇Au₃", "nominal_atomic_percent": {"Au": 3.0, "Mg": 70.0, "Zn": 27.0}, "how_its_cells_were_made": "The learned potential PET-MAD-S 1.6 cooled 6 melts of about 100 atoms (starting temperature 1100 to 1300 K) at 12 to 15 K/ps, with its pressure corrected to DFT's, to 45% of their starting temperature, and then to 300 K in a few ps. VASP, in r²SCAN at one k-point, without spin, then relaxed each glass's atoms and volume at 0 K. So fast a quench leaves more disorder than a real glass has, and the composition may really crystallise or unmix.", "cell": "Number 5 of 6. One cell's values scatter about the glass's.", "atoms_in_the_cell": {"Au": 2, "Mg": 69, "Zn": 27}, "structure": {"method": "A learned potential's quench, relaxed in r²SCAN by VASP.", "cubic_cell_side_angstrom": 12.515, "positions_angstrom": {"Au": [[7.49, 0.36, 7.41], [3.81, 1.81, 7.5]], "Mg": [[9.86, 10.49, 0.53], [1.35, 2.73, 6.77], [8.94, 5.79, 6.2], [6.76, 3.47, 11.39], [5.77, 8.17, 10.45], [6.24, 6.26, 0.43], [7.46, 6.04, 3.23], [11.68, 4.83, 6.83], [1.12, 4.72, 9.24], [11.65, 6.62, 2.21], [0.69, 11.97, 4.41], [0.35, 10.38, 11.98], [9.76, 8.94, 6.66], [12.0, 2.21, 4.53], [2.08, 9.13, 6.29], [12.24, 9.68, 2.56], [10.59, 6.29, 9.41], [7.96, 7.3, 8.49], [4.1, 10.1, 8.62], [7.18, 8.31, 5.4], [6.8, 9.4, 0.8], [4.74, 0.72, 2.86], [7.93, 11.47, 10.92], [12.03, 7.62, 5.13], [2.23, 12.34, 1.14], [4.77, 2.89, 4.93], [6.75, 3.04, 2.14], [8.47, 1.71, 9.52], [7.32, 0.98, 4.71], [10.93, 9.56, 9.65], [5.08, 12.2, 6.25], [2.12, 12.15, 7.37], [2.78, 12.11, 10.53], [11.96, 5.23, 11.9], [6.04, 5.56, 5.97], [9.45, 2.06, 2.93], [2.21, 2.46, 2.82], [9.17, 4.84, 0.87], [2.95, 7.29, 8.62], [11.43, 2.53, 9.05], [10.25, 12.19, 4.82], [5.53, 0.38, 9.26], [11.96, 3.46, 1.84], [11.67, 0.35, 1.58], [9.46, 2.4, 6.52], [1.04, 4.83, 4.31], [4.33, 5.39, 3.27], [3.28, 10.8, 3.97], [8.87, 9.88, 3.34], [4.98, 8.34, 3.16], [5.75, 5.4, 9.18], [1.85, 5.24, 1.44], [3.98, 2.97, 9.99], [1.62, 2.85, 12.03], [12.14, 10.52, 6.88], [2.04, 7.64, 3.49], [7.09, 10.19, 8.18], [10.27, 4.68, 3.98], [8.71, 8.31, 11.26], [8.9, 1.52, 0.02], [6.42, 2.86, 7.46], [7.55, 12.22, 1.93], [9.84, 11.93, 8.1], [0.62, 7.57, 10.46], [3.25, 5.83, 11.27], [3.13, 9.11, 11.49], [5.48, 0.8, 12.35], [4.27, 3.58, 0.69], [3.57, 4.6, 7.19]], "Zn": [[10.58, 12.33, 10.95], [3.69, 7.26, 1.05], [8.56, 4.39, 8.56], [4.64, 10.93, 1.33], [1.13, 7.82, 0.64], [2.47, 9.65, 1.64], [1.37, 9.86, 9.06], [6.09, 10.76, 3.83], [2.87, 0.95, 5.02], [0.46, 0.52, 11.56], [3.84, 7.08, 5.63], [9.64, 7.43, 4.01], [5.48, 7.8, 7.64], [5.26, 10.8, 11.18], [11.89, 0.79, 6.86], [4.79, 9.51, 5.86], [11.19, 8.08, 12.36], [12.42, 7.86, 7.83], [7.94, 10.96, 5.68], [1.52, 6.29, 6.5], [11.39, 2.42, 11.92], [9.1, 7.73, 1.47], [8.03, 5.78, 10.78], [9.68, 3.84, 10.84], [7.59, 3.69, 4.73], [1.58, 1.8, 9.39], [12.5, 12.07, 9.23]]}}, "density": {"method": "The volume that VASP's r²SCAN gave after the learned potential's quench.", "known_error": "Against 31 measured amorphous metals it was 3% high on average, and its root-mean-square error in a change was 9%.", "g_per_cm3": 3.25}, "resistivity": {"method": "Calculated by the Kubo–Greenwood formula, in r²SCAN without spin, by our plane-wave PAW DFT code, at 500 eV on a shifted 3×3×3 mesh. The formula's delta function is broadened to a half-width of 0.1 eV at 1/e of its height. The conductivity is averaged over the axes. The structure is VASP's relaxed one, with no thermal motion, so the temperature enters only by the Fermi function. Spin–orbit coupling, localisation beyond the cell, and a real sample's impurities, voids and surfaces are left out.", "known_error": "It narrowly missed our bar on 93 measured amorphous metals with under 40% of Mn, Fe and Co. It was about 10% low on average, and the root-mean-square error of the logarithm was 26% (32% among films), against 53% for one constant. By a split made afterwards, the 71 that are based on transition metals give 21% against 28%, with 83% of clearly different pairs in the right order, where our bar is 85%. All ten that measure over 300 µΩ cm came out at 0.4 to 0.7 of that. Only one of the 93 held nitrogen, and none was a boride or phosphide of an early transition metal.", "cautions": ["Some of these results are doubtful; see the notes after them."], "at_300_k_microohm_cm": 47.5, "at_other_broadenings_microohm_cm": {"0.05 eV": 51.3, "0.2 eV": 47.9, "0.4 eV": 55.3}, "notes_on_the_results": {"cautions": ["In this cell, the program found no broadening at which the conductivity is level at 300 K.", "Among the 16 checked alloys that were calculated at under 100 µΩ cm, one constant did nearly as well as this method (27% against 24%), and so good a conductor can need a larger cell."]}}, "density_of_states": {"method": "Our sums over the same levels, in r²SCAN without spin, by our plane-wave PAW DFT code, each broadened by exp(−x²/s²) with s = 0.15 eV, and counting both spins.", "known_error": "It wasn't checked against measurements. A measured Sommerfeld coefficient is larger than the bare one, by the electrons' coupling to vibrations and spins.", "at_the_fermi_level_per_ev_and_atom": 0.36}, "run_times": ["r²SCAN ground state and Kubo–Greenwood sums in our DFT code (98 atoms): 164 s on 16 vCPUs (AMD EPYC)."]}